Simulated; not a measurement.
{"formula": "CeY3S6", "space_group": "P2_1/m", "property": "surface energy and band edges", "of": {"face": "(1 0 0)", "terminations": ["S, with Y at 0.58 Å beneath it as cut", "S, with Y at 0.36 Å and S at 0.82 Å beneath it as cut"]}, "method": {"name": "r²SCAN on a slab", "program": "dft"}, "notes": ["The cut breaks 8.8 Y–S (2.71 to 2.94 Å) and 4.4 Ce–S (3.06 Å) bonds per nm², for the two new faces together.", "The slab's two sides differ, so its energy and stress are their means, and any pair of numbers is in the order of the terminations.", "The slab is bare and stoichiometric. A learned potential (PET-OMat) chose its cut.", "The remaining notes are on the crystal's structure and ground state.", "r²SCAN leaves the 4f electron of trivalent Ce at the Fermi level, which can make an insulator a metal. A partly filled 4f shell has several states in r²SCAN, and a calculation can end in one that is up to 0.1 eV per atom above the lowest.", "Beside the open 4f shell of trivalent Ce, Eu or Yb, the gap in r²SCAN usually opens at the 4f levels, and was 4 to 8 times too narrow in our tests on five oxides.", "r²SCAN can choose the wrong magnetic order, or give one to a crystal that really has none."], "caution": "Some of these results are doubtful; see the notes after them.", "values": {"mean_surface_energy_J_per_m2": null, "ionisation_energy_eV": null, "electron_affinity_eV": null}, "structure": {"cell": {"a": 11.098, "b": 4.008, "c": 11.361, "beta": 108.73}, "sites": [["Ce", "2e", 0.0487, 0.25, 0.1936], ["Y", "2e", 0.1611, 0.25, 0.5865], ["Y", "2e", 0.4408, 0.25, 0.3328], ["Y", "2e", 0.6797, 0.25, 0.0017], ["S", "2e", 0.1177, 0.25, 0.9627], ["S", "2e", 0.395, 0.25, 0.5589], ["S", "2e", 0.4775, 0.25, 0.1114], ["S", "2e", 0.7347, 0.25, 0.7721], ["S", "2e", 0.8046, 0.25, 0.2511], ["S", "2e", 0.9178, 0.25, 0.5935]], "relaxed_in": "r²SCAN", "starting_structure": "a calculated one from the Materials Project", "slab": {"atoms": 80, "thickness_A": 21.0, "surface_cell": {"a": 8.02, "b": 11.36, "gamma": 90.0}}}, "ground_state": {"method": "r²SCAN", "program": "dft", "energy_above_hull_meV_per_atom": 0, "magnetic_order": "antiferromagnetic", "kind_of_order_is_decided_in_this_method": false}, "notes_on_the_results": {"notes": ["As cut, the slab has an electric field inside, from a polar cut or from charge that passes between its sides, and it wasn't relaxed. Another termination of this face needn't have one. Such a field tilts a slab's levels, and makes its energy depend on its thickness. So its figures are unreliable, and none is given as a value.", "The remaining notes are on the crystal's structure and ground state.", "The magnetic order is undecided, since the lowest states are too close to rank with confidence.", "The gap depends on the order: in r²SCAN and on the same k-points, another state, with a net moment of 1.0 μB per formula unit, has a gap that is 0.09 eV narrower."], "on_the_method": {"known_error": "None applies, since it gives no value."}}, "run_times": {"this_property": ["The learned potential PET-OMat, first guess at the structure, which DFT may not use (40 atoms): 7 s on 4 vCPUs (AMD EPYC).", "The learned potential PET-OMat, screening and relaxations of candidate slabs, 4 runs: from 2.4 min (at most 96 atoms, 1 face) to 8.3 min (at most 200 atoms, 6 faces) on 16 vCPUs, summing to 16 min.", "r²SCAN relaxation in a fixed cell, 5 runs (spin-polarised, cell with vacuum): from 52 s (40 atoms, 6 k-points, 4 steps) to 5.9 min (80 atoms, 6 k-points, 6 steps) on 16 vCPUs (AMD EPYC), summing to 17 min.", "r²SCAN relaxation in a fixed cell, 2 runs (200 atoms, spin-polarised, cell with vacuum): 11 min (3 k-points, 7 steps) and 28 min (10 k-points, 4 steps) on 32 vCPUs.", "r²SCAN single point, 14 runs (spin-polarised): from 40 s (40 atoms, 4 k-points, cell with vacuum) to 8.4 min (80 atoms, 12 k-points, cell with vacuum) on 16 vCPUs (AMD EPYC), summing to 49 min.", "r²SCAN single point, 2 runs (spin-polarised, cell with vacuum): 10 min (80 atoms, 35 k-points) and 28 min (200 atoms, 14 k-points) on 32 vCPUs.", "r²SCAN single point with band energies (200 atoms, 14 k-points, bands at 11 k-points, spin-polarised, cell with vacuum): 41 min on 32 vCPUs (Intel Xeon).", "r²SCAN single point with band energies, 4 runs (spin-polarised): from 33 s (40 atoms, 12 k-points, bands at 1 k-point) to 6.2 min (80 atoms, 12 k-points, bands at 17 k-points, cell with vacuum) on 16 vCPUs (AMD EPYC), summing to 13 min.", "HSE06 single point with band energies (40 atoms, 9 k-points, bands at 1 k-point, spin-polarised): 41 min on 32 vCPUs (AMD EPYC).", "HSE06 single point, with its SCF unconverged, 2 runs (120 atoms, 3 k-points, spin-polarised, cell with vacuum): 63 to 84 min each on 32 vCPUs.", "HSE06 single point, with its SCF unconverged, 4 runs (40 atoms, 4 k-points, spin-polarised, cell with vacuum): 6.8 to 17 min each on 16 vCPUs (AMD EPYC), summing to 43 min.", "Together these used 200 vCPU-hours.", "These runs were for 4 cuts of its faces together."]}}